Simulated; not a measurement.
{"material": "amorphous Si₇₄Al₂₆ oxynitride with 68% N", "family": "silicate glasses and oxynitrides", "design": {"base": "Si", "second": "Al", "second_percent": 26, "third": null, "third_percent": 0, "fourth": null, "fourth_percent": 0, "nitrogen": 68}, "nominal_atomic_percent": {"Al": 10.85, "N": 39.61, "O": 18.64, "Si": 30.89}, "method": "One cell of this glass, which learned potentials quenched from the melt and DFT then relaxed. One cell's values scatter about the glass's. Springs kept the hot anions from pairing. So fast a quench leaves more disorder than a real glass has, and the composition may really crystallise or unmix. VASP then calculated the cells in r²SCAN+rVV10 at one k-point, without spin. A cell counts as relaxed if no force is over 0.15 eV/Å. A learned potential proposes how the ions follow a strain or a field, and directions in which it slides are pinned. That can leave one cell's modulus a fifth too high. The moduli are Voigt's averages, an upper bound. Neighbours are counted within 1.32 times the cation's usual distance to its three nearest anions, and their means are over the cations. The mean bond length averages each kind of bond's median. The formation energy is from the elements' crystals and molecules, whose runs had their own cutoff and k-meshes, with no correction. The electrons' responses are plain r²SCAN's. The spectrum is of independent electrons on a finer mesh, with the empty bands raised by HSE06's shift. Tauc's line is fitted where α is 30,000 to 200,000 per cm, and no gap is given where it ends well below the cells' lowest transitions. The index is at 633 nm, from ε∞ in a finite field, with that spectrum's dispersion.", "check_against_measurements": {"summary": "Against measurements on dense films and bulk glasses of oxides and oxynitrides, this method's mean error, and its root-mean-square error in a change, were: density 1% low and 5% (45 cases); Young's modulus 18% low and 21% (29 cases); index 1% high and 3% (34 cases); dielectric constant κ 3% low and 37% (76 cases); Tauc gap 13% low and 23% (31 cases, and 1 with no value). Over amorphous materials of all sorts, they were 1% high and 2% for 50 bond lengths, and 1% high and 13% for 53 coordination numbers. No formation energy or thermal conductivity was compared.", "properties": {"density": {"bar": "met", "least_change_taken_as_resolved": "12%"}, "Young's modulus": {"bar": "missed, with an error in a change of 21% (23% among films), against a bar of 11% and 64% for predicting no change", "least_change_taken_as_resolved": "26%"}, "refractive index": {"bar": "missed, with an error in a change of 4.1% among films, against a bar of 3.5% and 19% for predicting no change", "least_change_taken_as_resolved": "7%"}, "dielectric constant κ": {"bar": "missed, with an error in a change of 37% (45% among films), against a bar of 15% and 90% for predicting no change", "least_change_taken_as_resolved": "45%"}, "Tauc gap": {"bar": "missed, with an error in a change of 23%, against a bar of 9% and 39% for predicting no change", "least_change_taken_as_resolved": "26%"}, "mean bond length": {"bar": "missed, with an error in a change of 2.7% among films, against a bar of 2% and 22% for predicting no change", "least_change_taken_as_resolved": "4%"}, "mean coordination number": {"bar": "missed, with an error in a change of 13% (15% among films), against a bar of 10% and 69% for predicting no change", "least_change_taken_as_resolved": "17%"}}}, "atoms_in_the_cell": {"Al": 10, "N": 38, "O": 18, "Si": 30}, "density_g_per_cm3": 2.916, "youngs_modulus_gpa": 197.857, "mean_coordination": 4.05, "mean_bond_length_angstrom": 1.747, "formation_energy_ev_per_atom": -1.693, "static_dielectric_constant": 7.619, "refractive_index": 1.879, "tauc_gap_ev": 4.695, "bulk_modulus_gpa": 135.322, "shear_modulus_gpa": 78.745, "electronic_dielectric_constant": 3.447, "hse06_gap_between_levels_at_gamma_ev": 4.65, "failures": [], "structure_from_the_learned_potential": {"cubic_cell_side_angstrom": 10.342, "positions_angstrom": {"Al": [[6.459, 10.054, 7.096], [3.852, 8.717, 8.751], [10.094, 5.991, 4.795], [9.561, 0.788, 7.377], [4.338, 2.732, 9.271], [4.696, 5.796, 0.029], [7.764, 5.106, 0.841], [6.582, 7.106, 8.813], [0.81, 3.109, 5.946], [0.684, 8.714, 8.451]], "N": [[5.506, 1.838, 2.216], [1.119, 6.894, 2.126], [0.683, 7.7, 9.934], [6.808, 9.67, 2.943], [1.346, 9.738, 3.53], [5.115, 6.873, 1.525], [0.481, 2.15, 4.315], [9.474, 8.629, 1.794], [0.881, 5.173, 5.957], [0.008, 2.401, 7.373], [10.273, 7.622, 7.145], [3.749, 5.932, 6.424], [6.122, 2.295, 9.492], [7.77, 8.571, 5.568], [3.392, 2.916, 0.521], [7.769, 0.741, 7.996], [9.432, 5.791, 0.769], [7.956, 0.365, 0.511], [10.109, 10.162, 5.917], [8.575, 2.875, 9.421], [9.814, 4.834, 3.448], [2.779, 5.608, 0.344], [8.98, 0.206, 3.538], [5.636, 6.731, 4.457], [6.932, 6.348, 7.203], [9.457, 4.997, 7.947], [5.094, 4.288, 2.464], [10.16, 7.723, 4.428], [6.818, 0.755, 5.501], [4.703, 9.856, 7.588], [7.362, 3.227, 4.062], [4.579, 7.047, 8.876], [7.257, 3.354, 6.847], [8.246, 5.626, 5.309], [2.598, 3.393, 5.744], [1.147, 3.917, 1.817], [7.311, 5.525, 2.606], [3.008, 2.433, 3.294]], "O": [[3.346, 8.381, 5.247], [8.29, 8.055, 9.942], [6.88, 8.89, 8.462], [2.282, 9.553, 8.125], [2.98, 0.803, 5.759], [9.753, 9.917, 8.757], [6.574, 5.661, 10.0], [1.004, 3.716, 9.539], [5.043, 2.624, 5.229], [4.237, 0.066, 3.698], [3.353, 1.794, 8.183], [1.933, 6.025, 8.202], [3.084, 8.285, 0.281], [3.353, 8.257, 2.821], [3.013, 5.847, 4.163], [4.869, 9.734, 1.193], [7.564, 3.238, 1.371], [4.259, 4.507, 8.796]], "Si": [[8.116, 9.735, 9.303], [2.584, 5.032, 5.547], [7.507, 2.039, 0.18], [0.395, 8.282, 2.951], [9.627, 8.51, 5.826], [4.011, 6.888, 5.037], [8.175, 4.735, 3.818], [3.322, 0.43, 7.354], [0.142, 0.445, 4.338], [8.337, 9.895, 2.049], [0.461, 6.019, 7.445], [5.403, 0.177, 2.534], [4.105, 2.892, 2.045], [1.396, 2.888, 3.124], [9.573, 7.497, 0.467], [9.993, 3.456, 8.662], [6.436, 3.208, 2.637], [3.605, 5.846, 8.081], [5.685, 5.95, 2.826], [7.335, 2.389, 8.267], [1.907, 7.052, 0.556], [7.97, 5.002, 6.968], [6.663, 2.453, 5.432], [3.504, 2.209, 4.999], [7.034, 6.945, 5.579], [0.174, 5.376, 2.026], [4.233, 8.268, 1.492], [2.992, 9.36, 3.959], [2.11, 4.037, 0.363], [7.581, 10.011, 4.463]]}}, "structure_relaxed_by_dft": {"cubic_cell_side_angstrom": 10.324, "positions_angstrom": {"Al": [[6.439, 10.047, 7.091], [3.847, 8.709, 8.756], [10.084, 5.973, 4.782], [9.545, 0.782, 7.366], [4.331, 2.732, 9.245], [4.693, 5.777, 0.023], [7.752, 5.084, 0.832], [6.585, 7.104, 8.814], [0.797, 3.111, 5.935], [0.681, 8.706, 8.439]], "N": [[5.505, 1.833, 2.206], [1.11, 6.884, 2.116], [0.679, 7.684, 9.918], [6.792, 9.644, 2.945], [1.338, 9.726, 3.525], [5.116, 6.867, 1.513], [0.471, 2.147, 4.314], [9.454, 8.61, 1.792], [0.877, 5.162, 5.952], [10.323, 2.398, 7.362], [10.259, 7.612, 7.138], [3.756, 5.908, 6.401], [6.11, 2.301, 9.479], [7.765, 8.552, 5.554], [3.388, 2.898, 0.512], [7.759, 0.742, 7.983], [9.415, 5.771, 0.767], [7.941, 0.366, 0.52], [10.096, 10.143, 5.911], [8.556, 2.876, 9.418], [9.809, 4.812, 3.442], [2.778, 5.598, 0.337], [8.964, 0.198, 3.534], [5.633, 6.722, 4.447], [6.932, 6.353, 7.197], [9.439, 4.991, 7.939], [5.077, 4.279, 2.464], [10.152, 7.699, 4.425], [6.819, 0.758, 5.504], [4.688, 9.842, 7.575], [7.356, 3.219, 4.064], [4.588, 7.041, 8.852], [7.237, 3.357, 6.841], [8.236, 5.614, 5.301], [2.585, 3.381, 5.713], [1.154, 3.908, 1.81], [7.3, 5.51, 2.601], [2.997, 2.412, 3.28]], "O": [[3.334, 8.365, 5.239], [8.262, 8.026, 9.926], [6.862, 8.885, 8.453], [2.272, 9.534, 8.11], [2.951, 0.785, 5.741], [9.73, 9.898, 8.747], [6.564, 5.642, 9.981], [1.003, 3.712, 9.521], [5.028, 2.608, 5.222], [4.235, 0.072, 3.703], [3.34, 1.804, 8.151], [1.942, 6.026, 8.18], [3.087, 8.272, 0.262], [3.351, 8.256, 2.808], [3.001, 5.843, 4.143], [4.861, 9.729, 1.18], [7.56, 3.234, 1.382], [4.256, 4.5, 8.779]], "Si": [[8.094, 9.727, 9.293], [2.579, 5.019, 5.53], [7.484, 2.037, 0.194], [0.391, 8.27, 2.95], [9.615, 8.494, 5.818], [4.006, 6.876, 5.022], [8.168, 4.723, 3.81], [3.309, 0.427, 7.34], [0.139, 0.449, 4.333], [8.316, 9.871, 2.051], [0.461, 6.013, 7.44], [5.394, 0.175, 2.532], [4.096, 2.881, 2.038], [1.387, 2.883, 3.121], [9.553, 7.476, 0.468], [9.972, 3.451, 8.649], [6.425, 3.206, 2.642], [3.616, 5.847, 8.058], [5.672, 5.941, 2.816], [7.322, 2.389, 8.255], [1.905, 7.036, 0.55], [7.953, 4.998, 6.97], [6.648, 2.451, 5.428], [3.489, 2.192, 4.975], [7.023, 6.937, 5.571], [0.18, 5.36, 2.016], [4.232, 8.259, 1.481], [2.982, 9.353, 3.957], [2.112, 4.025, 0.36], [7.567, 9.991, 4.464]]}}, "run_times": ["melt and quench on the learned potential PET-MAD-S 1.6 (with VASP's single points, to correct its pressure), 6 runs (96 to 103 atoms): 4,133 to 4,605 s each on 4 vCPUs (Intel Xeon).", "r²SCAN+rVV10 relaxation in VASP, 6 runs (96 to 103 atoms): 281 to 454 s each on 16 vCPUs (AMD EPYC).", "r²SCAN response to a field in VASP, 4 runs (96 to 103 atoms): 607 to 1,044 s each on 16 vCPUs (AMD EPYC).", "r²SCAN+rVV10 force constants in VASP, 4 runs (96 to 103 atoms): 397 to 590 s each on 16 vCPUs (AMD EPYC, Intel Xeon).", "r²SCAN+rVV10 elastic constants in VASP, 6 runs (96 to 103 atoms): 381 to 813 s each on 16 vCPUs (AMD EPYC).", "HSE06 levels in VASP, 4 runs (96 to 103 atoms): 80 to 176 s each on 16 vCPUs (AMD EPYC, Intel Xeon).", "r²SCAN optical spectrum in VASP, 4 runs (96 to 103 atoms): 243 to 470 s each on 16 vCPUs (AMD EPYC)."]}